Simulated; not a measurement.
{"formula": "In7GaO12", "space_group": "C2/c", "property": "point defect", "of": {"defect": "interstitial O"}, "method": {"name": "HSE06 supercell at one k-point, with the atoms held where r²SCAN left them after a search in PBEsol, and corrected for its size", "program": "VASP 6.6.1, with our DFT code for the band gap and the permittivities, and pydefect 0.10.1 for the correction", "known_error": "This sort of defect wasn't checked systematically, but donors' levels deeper than 0.1 eV were 0.3 eV from measured ones on average, and anion vacancies' 0.5 eV."}, "notes": ["Charges from +2 to −2 were calculated, in a supercell of 80 atoms whose images lie 10.0 Å apart. There, at one mean-value k-point, away from Γ, VASP relaxed 16 defect structures with PBEsol, and then, with r²SCAN, the best at each charge that the defect held. A relaxation stops, often at its first step in the second functional, once it is predicted to gain under 4 meV more in the first or 8 meV in the second, and that gain is counted. One that runs out of steps may have up to 50 meV left. The size correction (after Kumagai and Oba) uses a static permittivity of 10.8 to 11.0 by axis.", "Only its likeliest places were calculated, so a lower one may have been missed. Only the nearest neighbours are listed, so longer bonds may be left out.", "The remaining notes are on the crystal's structure and ground state.", "The gap of an oxide of Zn, Cd, In or tetravalent Sn in r²SCAN is often half the real one."], "caution": "Some of these results are doubtful; see the notes after them.", "values": {"host_band_gap_eV": 2.66, "stable_charges": [2, 0, -2], "further_charges_may_be_stable": true, "transition_levels": [{"charges": "+2/0", "above_valence_band_eV": 0.74, "below_conduction_band_eV": 1.91}, {"charges": "0/-2", "above_valence_band_eV": 2.47, "below_conduction_band_eV": 0.19}]}, "structure": {"cell": {"a": 14.171, "b": 10.045, "c": 10.043, "beta": 134.84}, "sites": [["In", "4a", 0, 0, 0], ["In", "4e", 0, 0.2204, 0.25], ["In", "4e", 0, 0.7093, 0.25], ["In", "8f", 0.2148, 0.2512, 0.7178], ["In", "8f", 0.2446, 0.4973, 0.5299], ["Ga", "4b", 0, 0.5, 0], ["O", "8f", 0.0841, 0.3729, 0.4545], ["O", "8f", 0.098, 0.1341, 0.7419], ["O", "8f", 0.1269, 0.3665, 0.0392], ["O", "8f", 0.1336, 0.4155, 0.7617], ["O", "8f", 0.1346, 0.1396, 0.2293], ["O", "8f", 0.1398, 0.0983, 0.5065]], "relaxed_in": "r²SCAN", "starting_structure": "an ordered model of a disordered alloy, made by putting other elements into a structure from the Materials Project or the Crystallography Open Database and relaxing it with the learned potential PET-OMat"}, "ground_state": {"method": "r²SCAN", "program": "our DFT code", "energy_above_hull_meV_per_atom": 19, "magnetic_order": "none"}, "notes_on_the_results": {"notes": ["VASP then ran HSE06 on five of the defect's structures and on the perfect cell, with the atoms held. Those are the states that were stable in r²SCAN or might become so, and the hybrid hasn't tested any other charge. The valence-band top is the perfect cell's highest level, moved by r²SCAN's step from its k-point to the true top, and the gap of 2.7 eV is HSE06's by our DFT code.", "As the Fermi level rises through the gap, the defect's charge goes from +2 to 0, then −2. (+2/0) lies 0.74 eV above the valence-band top and 1.91 eV below the conduction-band bottom. It takes more than one electron at once, but there the charge +1 lies 0.07 eV higher, so near that a negative U isn't shown. (0/−2) lies 2.47 eV above the valence-band top and 0.19 eV below the conduction-band bottom. It takes more than one electron at once (negative U), and there the charge −1 lies 0.25 eV higher.", "Counting from the valence-band top, the study from r²SCAN's energies, in the same gap, has (+2/+1) at 0.51 eV; (+1/0) at 0.86 eV; (0/−2) at 2.37 eV.", "At a charge of −2, it has 4 In at 2.11 to 2.23 Å and 3 O at 2.49 to 2.55 Å. At a charge of 0, it has 1 O at 1.53 Å. At a charge of +2, it has 2 O at 1.46 to 1.50 Å.", "At a charge of +1, HSE06 leaves a force of 2.4 eV/Å, net of any in the perfect cell, on an atom of a localised state that misses being stable by 0.07 eV, so that state might gain up to some tenths of an eV by relaxing.", "That near the conduction-band bottom, and at so high a charge, (0/−2) may not lie in the gap at all, given the error of the correction for the cell's size.", "HSE06 often makes so wide a gap too narrow, by a few tenths of an eV or, in the widest, by over 2 eV, so levels may lie further from one edge or both than is given, and one just inside the true gap may be missed."]}, "run_times": {"this_property": ["Our DFT code, r²SCAN single point (40 atoms, 24 k-points): 13 s on 4 vCPUs (AMD EPYC).", "Our DFT code, HSE06 single point with band energies (40 atoms, 3×3×3 k-mesh, bands at 3 k-points): 5.2 min on 32 vCPUs (AMD EPYC).", "Our DFT code, r²SCAN single point with band energies (40 atoms, 32 k-points, bands at 4 k-points): 14 s on 16 vCPUs (AMD EPYC).", "Our DFT code, r²SCAN DFPT Γ-point phonons, permittivity and Born charges with their ground state (40 atoms, 3×3×3 k-mesh, further k-points of its own for the field's response): 6.8 min on 16 vCPUs (AMD EPYC).", "pydefect, finite-size charge corrections, 19 runs: 1 to 2 s each on 4 vCPUs (AMD EPYC), summing to 37 s.", "Its runs, timed or not, include those on the perfect crystal, and the semilocal search for the defect's structures."]}}